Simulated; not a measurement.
{"formula": "Rb2LiVF6", "space_group": "Fm-3m", "property": "band gap", "method": {"name": "HSE06, without phonons or spin–orbit coupling", "program": "dft", "known_error": "In our tests on 44 magnetic insulators of 3d metals, HSE06 missed the measured gap, mostly an edge of absorption, by 0.7 eV on average, and was usually too wide."}, "notes": ["The least direct gap is taken within one spin.", "Excitations within a partly filled d shell can absorb light far below this gap.", "The remaining notes are on the crystal's structure and ground state.", "r²SCAN+U can choose the wrong magnetic order, or give one to a crystal that really has none."], "caution": "The crystal's structure or ground state is in some doubt; see the notes after the results.", "structure": {"cell": {"a": 8.202}, "sites": [["Rb", "8c", 0.25, 0.25, 0.25], ["Li", "4a", 0, 0, 0], ["V", "4b", 0.5, 0.5, 0.5], ["F", "24e", 0.2612, 0, 0]], "relaxed_in": "r²SCAN+U (U = 1 eV on V)", "starting_structure": "a calculated one from the Materials Project"}, "values": {"band_gap_eV": 3.58, "gap_type": "indirect", "valence_top_at": "X", "conduction_bottom_at": "Γ", "least_direct_gap_eV": 3.68, "least_direct_gap_at": "X", "sizes_of_the_largest_moments_within_atomic_spheres_μB": {"V": 1.55}}, "ground_state": {"method": "r²SCAN+U", "program": "dft", "energy_above_hull_meV_per_atom": 0, "band_gap_eV": 1.77, "magnetic_order": "ferromagnetic", "kind_of_order_is_decided_in_this_method": false}, "notes_on_the_results": {"notes": ["Both edges belong to the majority spin.", "The remaining notes are on the crystal's structure and ground state.", "The magnetic order is undecided, since the lowest states are too close to rank with confidence.", "The gap depends on the order: in r²SCAN+U and on the same k-points, another state, with opposed spins and no net moment, has a gap that is 0.08 eV wider."]}, "run_times": {"this_property": ["HSE06 single point (10 atoms, 4×4×4 k-mesh, spin-polarised): 22 s on 16 vCPUs (Intel Xeon)."]}}